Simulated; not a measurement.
{"formula": "ScNiSn", "space_group": "P-62m", "property": "dilute substitutional solute", "of": {"solute": "In"}, "method": {"name": "r²SCAN supercell, relaxed in a fixed cell and corrected for its strain", "program": "dft", "known_error": "In pure non-magnetic metals, plain r²SCAN missed 22 measured heats of solution by 0.13 eV on average and up to 0.5, 32 changes of volume by 0.6 Å³ and up to 3.8, with transition metals' the worst, and 18 bindings with a vacancy by 0.07 eV and up to 0.2, and all three heats at saturation were 0.3 to 0.7 eV too high; no compound was checked."}, "notes": ["One atom of In took the place of one of Sn or Ni or Sc in a supercell of 54 atoms that repeats every 10.1 Å, and the atoms were relaxed in the fixed cell. Each of four unlike sites was calculated.", "An element's sites are numbered in the order in which the structure lists them.", "The values leave out spin–orbit coupling."], "structure": {"cell": {"a": 7.188, "c": 3.529}, "sites": [["Sc", "3f", 0.396, 0, 0], ["Ni", "1a", 0, 0, 0], ["Ni", "2d", "1/3", "2/3", 0.5], ["Sn", "3g", 0.7297, 0, 0.5]], "relaxed_in": "r²SCAN", "starting_structure": "a calculated one from the Materials Project"}, "values": {"replaces": "Sn", "heat_of_solution_from_its_element_eV": -0.25, "chemical_potential_of_the_replaced_atom_for_that_heat_from_its_element_eV": -0.47, "heat_of_solution_at_saturation_eV": 0.0, "change_of_volume_Å3_per_solute_atom": 0.0}, "ground_state": {"method": "r²SCAN", "program": "dft", "energy_above_hull_meV_per_atom": 0, "magnetic_order": "none"}, "notes_on_the_results": {"notes": ["Its heat of solution on Sn is −0.25 eV, counted from tetragonal In (space group I4/mmm), so dissolving it gives off heat. That is for the growth of the host that favours the solute most, with a chemical potential, counted from the element at 0 K, of −0.47 eV for Sn, in equilibrium with solid Sc₃Ni₄Sn₃ from our own calculations and solid Sc₆Sn₅ from the Materials Project. The heat would be 0.47 eV on Ni2, 0.59 eV on Sc and 1.92 eV on Ni1, in the growth that favours each. So those differences needn't be site preferences. The In prefers the site of Sn to that of Ni2 by 0.74 eV where the host is grown poorest in Sn, the site of Sn to that of Ni2 by 0.25 eV where it is poorest in Ni, and the site of Sn to that of Ni2 by 0.28 eV where it is poorest in Sc. At saturation the heat on Sn is 0.00 eV, with chemical potentials, counted from the elements at 0 K, of −0.25 eV for In and −0.47 eV for Sn, in equilibrium with solid Sc₃Ni₄Sn₃ from our own calculations, solid Sc₆Sn₅ from the Materials Project and solid Sc₃Ni₂In₄ from our own calculations. That heat depends on how stable solid Sc₃Ni₄Sn₃ and solid Sc₃Ni₂In₄ really are, for which only a predicted structure was used. With little or no cost even then, it may dissolve far beyond the dilute limit, or form a compound that isn't listed.", "With the In on Sn, relaxing moves the nearest atoms: 4 Ni by 0.04 Å outwards on average; 6 Sc by 0.01 Å inwards on average. The In stays on the site, and as nearest neighbours has 4 Ni at 2.66 to 2.69 Å and 6 Sc at 2.96 to 3.08 Å. By the cell's stress and the host's bulk modulus, each atom of In would hardly change the crystal's volume, by 0.0 Å³. This state has no moments, and no run started with one on the solute.", "On Ni2 the In would change the volume by +15.4 Å³, and has 1 Ni at 2.83 Å, 3 Sn at 2.84 Å and 6 Sc at 2.91 to 3.10 Å. On Sc it would change the volume by +2.3 Å³, and has 5 Ni at 2.77 to 2.88 Å and 6 Sn at 3.01 to 3.23 Å. On Ni1 it would change the volume by +21.4 Å³, and has 6 Sn at 2.84 Å and 3 Sc at 2.91 Å.", "No site between the atoms was calculated. Each cell was relaxed again after the In had been pushed 0.3 Å off its place, so that no symmetry could hold it. That lowered the cell's energy by 0.09 eV for the lone In on Sc and 0.27 eV for the lone In on Ni1, and the results above are for those forms. A lower form may still have been missed. Zero-point motion and the entropy of vibrations are left out."]}, "run_times": {"this_property": ["Choice of a supercell: 2 s on 16 vCPUs (Intel Xeon).", "r²SCAN single point, 18 runs: from 38 s (9 atoms, 1,050 k-points) to 5.4 min (54 atoms, 175 k-points) on 16 vCPUs, summing to 45 min.", "r²SCAN relaxation in a fixed cell, 14 runs (54 atoms, 3×3×3 k-mesh): from 43 s (4 steps) to 2.5 min (7 steps) on 16 vCPUs (AMD EPYC), summing to 20 min.", "Together these used 17 vCPU-hours.", "Its runs, timed or not, include those on the perfect crystal, but not any shared ones behind its elements' energies and its competing phases."]}}